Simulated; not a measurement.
{"formula": "Sr5Fe3F19", "space_group": "Cc", "property": "effective masses", "method": {"name": "r²SCAN+U without spin–orbit coupling or phonons, as the bare bands' conductivity masses, averaged over each edge's carriers at 300 K", "program": "The DFT code and BoltzTraP2 26.3.1"}, "notes": ["A carrier's mass is the harmonic mean over directions.", "The distance to the next band is the least at one k-point, among the states within 0.1 eV of the edge.", "The moments are held in their order, which a real crystal may have lost at 300 K. Another order, even of nearly the same energy, can halve or double a heavy mass.", "Values are capped at 50 mₑ. A heavier mass is only rough, and the interpolation's noise can make it far too light.", "These masses can depend strongly on the U, and with the same U two codes differed by a quarter in one of our tests. Real carriers in such a crystal may hop as small polarons, which are left out.", "Coordinates of k are in the reciprocal axes of the conventional cell.", "The remaining notes are on the crystal's structure and ground state.", "In our tests on five chlorides and bromides, the gap in r²SCAN with a U was up to 1.5 eV too narrow. We have tested no fluoride, whose gap may be several eV too narrow.", "r²SCAN+U can choose the wrong magnetic order, or give one to a crystal that really has none."], "caution": "Some of these results are doubtful; see the notes after them.", "values": {"electron_mass_mₑ": "over 50", "electron_masses_by_direction_mₑ": {"along c": "over 50", "normal to the bc plane": "over 50", "along b": "over 50"}, "electron_density_of_states_mass_mₑ": 26, "effective_density_of_conduction_states_at_300_K_per_cm3": 3.3e+21, "conduction_bottom_at": "zone-boundary point k = (1, 0, −0.5)", "distance_to_the_next_conduction_band_of_its_spin_eV": 0.02, "hole_mass_mₑ": "over 50", "hole_masses_by_direction_mₑ": {"at 4° from the normal to the ab plane": "over 50", "at 4° from a": "over 50", "along b": "over 50"}, "hole_density_of_states_mass_mₑ": 17, "effective_density_of_valence_states_at_300_K_per_cm3": 1.8e+21, "valence_top_at": "zone-boundary point k = (0.5, 0.5, −0.5)", "distance_to_the_next_valence_band_of_its_spin_eV": 0.02}, "structure": {"cell": {"a": 16.101, "b": 14.229, "c": 7.323, "beta": 116.89}, "sites": [["Sr", "4a", 0, 0.0269, 0], ["Sr", "4a", 0.0496, 0.271, 0.3566], ["Sr", "4a", 0.2208, 0.4359, 0.054], ["Sr", "4a", 0.2496, 0.0668, 0.5341], ["Sr", "4a", 0.4172, 0.2272, 0.2392], ["Fe", "4a", 0.1499, 0.1715, 0.9342], ["Fe", "4a", 0.3191, 0.3351, 0.6401], ["Fe", "4a", 0.4751, 0.0014, 0.4489], ["F", "4a", 0.0365, 0.384, 0.0677], ["F", "4a", 0.0497, 0.0945, 0.7489], ["F", "4a", 0.0591, 0.2033, 0.0391], ["F", "4a", 0.084, 0.0983, 0.3894], ["F", "4a", 0.0908, 0.4452, 0.5054], ["F", "4a", 0.0919, 0.2728, 0.7398], ["F", "4a", 0.1747, 0.0676, 0.1364], ["F", "4a", 0.2244, 0.2386, 0.559], ["F", "4a", 0.2314, 0.403, 0.3941], ["F", "4a", 0.2383, 0.1033, 0.8705], ["F", "4a", 0.244, 0.2548, 0.1052], ["F", "4a", 0.2696, 0.415, 0.7841], ["F", "4a", 0.3562, 0.063, 0.3506], ["F", "4a", 0.376, 0.3855, 0.2456], ["F", "4a", 0.39, 0.2576, 0.5426], ["F", "4a", 0.4029, 0.4377, 0.6721], ["F", "4a", 0.406, 0.2844, 0.9082], ["F", "4a", 0.4145, 0.1053, 0.7892], ["F", "4a", 0.4711, 0.0564, 0.186]], "relaxed_in": "r²SCAN+U (U = 2.5 eV on Fe)", "starting_structure": "a calculated one from the Materials Project"}, "ground_state": {"method": "r²SCAN+U", "program": "dft", "energy_above_hull_meV_per_atom": 10, "magnetic_order": "antiferromagnetic", "kind_of_order_is_decided_in_this_method": false}, "notes_on_the_results": {"notes": ["The conduction band comes within 0.02 eV of its bottom at the zone-boundary point k = (0.5, 0.5, −0.5) too.", "Electrons, whose edge lies at the zone-boundary point k = (1, 0, −0.5): 480 mₑ along c, over 100000 normal to the bc plane and over 100000 along b, with a harmonic mean of 1400. Their band comes within 0.02 eV of that edge at the zone-boundary point k = (0.5, 0.5, −0.5), where the gap counts as direct. Their density-of-states mass, with all bands and valleys, is 25.9 mₑ. At the edge's own wavevector, the next band of its spin lies 0.02 eV higher. Among the states within 0.1 eV of the edge, that vertical distance is no smaller.", "The valence band comes within 0.02 eV of its top at the zone-boundary point k = (0.5, 0.5, −0.5) too.", "Holes, whose edge lies at the zone-boundary point k = (0.5, 0.5, −0.5): 63 mₑ at 4° from the normal to the ab plane, 100 at 4° from a and 120 along b, with a harmonic mean of 89. Their band comes within 0.02 eV of that edge at the zone-boundary point k = (0.5, 0.5, −0.5), where the gap counts as direct. Their density-of-states mass, with all bands and valleys, is 17.0 mₑ. At the edge's own wavevector, the next band of its spin lies 0.04 eV lower. Among the states within 0.1 eV of the edge, that vertical distance falls to about 0.02 eV.", "The remaining notes are on the crystal's structure and ground state.", "The crystal's relaxation began in space group P1 with 54 atoms in the primitive cell, and ended within 0.03 Å of the higher symmetry of space group Cc.", "The magnetic order is undecided, since the lowest states are too close to rank with confidence."], "on_the_method": {"known_error": "We have no test on magnets or on bands as narrow as its electrons' and holes', whose masses depend strongly on the functional and the U, and whose real carriers often hop as small polarons."}}, "run_times": {"this_property": ["r²SCAN+U single point with band energies, 6 runs (54 atoms, 60 k-points, spin-polarised): from 3.1 min (bands at 46 k-points) to 14 min (bands at 160 k-points) on 16 vCPUs, summing to 58 min.", "BoltzTraP2, band interpolation and Boltzmann transport (54 atoms, 28 bands, 187 irreducible k-points): 6 s on 4 vCPUs (AMD EPYC).", "Together these used 15 vCPU-hours."]}}